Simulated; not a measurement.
{"series": "Hf0.75Zr0.25O2 with n Ti on cation sites, in a cell of 32 formula units, stress-free", "what_changes": "the number n", "about": "These values are gathered from the members' own records, and the series may have further members that aren't given here. A pair of members is compared in the methods that have both. The methods disagree on it if two put it in opposite orders, each by more than any stated margin, and it's otherwise too close to tell if one is within that margin. Signs are counted likewise. A percentage is null where the mean size is within the margin. Agreement between methods doesn't show that they're right.", "quantities": [{"quantity": "the monoclinic (P2₁/c) phase's energy over the polar phase's, in meV per formula unit", "methods_and_checks": ["DFT, from structures that the learned potential PET-MAD proposed. Each semilocal functional has its own relaxations, and any other method is a single point on those of r²SCAN+rVV10. The nearest checks against measurements follow, for r²SCAN+rVV10. The tetragonal phase's energy over the monoclinic's at 0 K, against the heats of that change in hot HfO2 and ZrO2: 28% too high on 2 values (mark 30%); the change is 98% off. This missed our marks. Whether the dopants with which one lab found a high remanent polarisation (Y, La, Sr, Ba, Nd, Sm and Er) favour polar over monoclinic HfO2, at 6.25%, more than those with a low one (Al, Ga, In, Mg, Co and Ni): 42 of 42 pairs go the right way. This met our marks. The order within either group wasn't tested. Which way HfO2's phases move with more Y, Sr, Ba, Mg or Ce, against experiment: 5 of 6 go the right way. This met our marks. The wrong one is Mg's."], "members": [{"member": "n = 0 (Hf24Zr8O64)", "r²SCAN+rVV10": -41.5, "r²SCAN": -58.7, "PBEsol": -58.6, "LDA": -46.8, "HSE06": -67.5}, {"member": "n = 1 (Hf23Zr8TiO64)", "r²SCAN+rVV10": -43.4, "r²SCAN": -60.3, "PBEsol": -60.6, "LDA": -49.0, "HSE06": -69.4}, {"member": "n = 2 (Hf23Zr7Ti2O64)", "r²SCAN+rVV10": -45.9, "r²SCAN": -62.6, "PBEsol": -63.0, "LDA": -51.6, "HSE06": -71.9}], "agreement": {"margin": 2.0, "all methods": {"on_each_member's_sign": {"agree": 3, "disagree": 0}, "on_each_pair's_order": {"agree": 2, "disagree": 0, "too_close_to_tell": 1}}, "r²SCAN against r²SCAN+rVV10": {"on_each_member's_sign": {"agree": 3, "disagree": 0}, "on_each_pair's_order": {"agree": 2, "disagree": 0, "too_close_to_tell": 1}, "mean_difference": -16.9, "mean_absolute_difference_as_percent_of_the_mean_size": 38.8, "mean_absolute_difference_in_changes_between_members_as_percent_of_their_mean_size": 11.4}, "PBEsol against r²SCAN+rVV10": {"on_each_member's_sign": {"agree": 3, "disagree": 0}, "on_each_pair's_order": {"agree": 2, "disagree": 0, "too_close_to_tell": 1}, "mean_difference": -17.1, "mean_absolute_difference_as_percent_of_the_mean_size": 39.3, "mean_absolute_difference_in_changes_between_members_as_percent_of_their_mean_size": 2.3}, "LDA against r²SCAN+rVV10": {"on_each_member's_sign": {"agree": 3, "disagree": 0}, "on_each_pair's_order": {"agree": 2, "disagree": 0, "too_close_to_tell": 1}, "mean_difference": -5.53, "mean_absolute_difference_as_percent_of_the_mean_size": 12.7, "mean_absolute_difference_in_changes_between_members_as_percent_of_their_mean_size": 9.1}, "HSE06 against r²SCAN+rVV10": {"on_each_member's_sign": {"agree": 3, "disagree": 0}, "on_each_pair's_order": {"agree": 2, "disagree": 0, "too_close_to_tell": 1}, "mean_difference": -26.0, "mean_absolute_difference_as_percent_of_the_mean_size": 59.6, "mean_absolute_difference_in_changes_between_members_as_percent_of_their_mean_size": 0.0}}}, {"quantity": "the tetragonal (P4₂/nmc) phase's energy over the polar phase's, in meV per formula unit", "methods_and_checks": ["DFT, from structures that the learned potential PET-MAD proposed. Each semilocal functional has its own relaxations, and any other method is a single point on those of r²SCAN+rVV10. The nearest checks against measurements follow, for r²SCAN+rVV10. The tetragonal phase's energy over the monoclinic's at 0 K, against the heats of that change in hot HfO2 and ZrO2: 28% too high on 2 values (mark 30%); the change is 98% off. This missed our marks. Whether the dopants with which one lab found a high remanent polarisation (Y, La, Sr, Ba, Nd, Sm and Er) favour polar over monoclinic HfO2, at 6.25%, more than those with a low one (Al, Ga, In, Mg, Co and Ni): 42 of 42 pairs go the right way. This met our marks. The order within either group wasn't tested. Which way HfO2's phases move with more Y, Sr, Ba, Mg or Ce, against experiment: 5 of 6 go the right way. This met our marks. The wrong one is Mg's."], "members": [{"member": "n = 0 (Hf24Zr8O64)", "r²SCAN+rVV10": 67.5, "r²SCAN": 69.4, "PBEsol": 62.8, "LDA": 53.7, "HSE06": 65.6}, {"member": "n = 1 (Hf23Zr8TiO64)", "r²SCAN+rVV10": 59.0, "r²SCAN": 59.7, "PBEsol": 55.5, "LDA": 48.2, "HSE06": 55.6}, {"member": "n = 2 (Hf23Zr7Ti2O64)", "r²SCAN+rVV10": 51.5, "r²SCAN": 49.1, "PBEsol": 48.5, "LDA": 47.8, "HSE06": 43.9}], "agreement": {"margin": 2.0, "all methods": {"on_each_member's_sign": {"agree": 3, "disagree": 0}, "on_each_pair's_order": {"agree": 2, "disagree": 0, "too_close_to_tell": 1}}, "r²SCAN against r²SCAN+rVV10": {"on_each_member's_sign": {"agree": 3, "disagree": 0}, "on_each_pair's_order": {"agree": 3, "disagree": 0}, "mean_difference": 0.0667, "mean_absolute_difference_as_percent_of_the_mean_size": 2.8, "mean_absolute_difference_in_changes_between_members_as_percent_of_their_mean_size": 26.9}, "PBEsol against r²SCAN+rVV10": {"on_each_member's_sign": {"agree": 3, "disagree": 0}, "on_each_pair's_order": {"agree": 3, "disagree": 0}, "mean_difference": -3.73, "mean_absolute_difference_as_percent_of_the_mean_size": 6.3, "mean_absolute_difference_in_changes_between_members_as_percent_of_their_mean_size": 10.6}, "LDA against r²SCAN+rVV10": {"on_each_member's_sign": {"agree": 3, "disagree": 0}, "on_each_pair's_order": {"agree": 2, "disagree": 0, "too_close_to_tell": 1}, "mean_difference": -9.43, "mean_absolute_difference_as_percent_of_the_mean_size": 15.9, "mean_absolute_difference_in_changes_between_members_as_percent_of_their_mean_size": 63.1}, "HSE06 against r²SCAN+rVV10": {"on_each_member's_sign": {"agree": 3, "disagree": 0}, "on_each_pair's_order": {"agree": 3, "disagree": 0}, "mean_difference": -4.3, "mean_absolute_difference_as_percent_of_the_mean_size": 7.2, "mean_absolute_difference_in_changes_between_members_as_percent_of_their_mean_size": 35.6}}}, {"quantity": "the polar phase's gap, in eV", "methods_and_checks": ["DFT, from structures that the learned potential PET-MAD proposed. Each semilocal functional has its own relaxations, and any other method is a single point on those of r²SCAN+rVV10. The gap counts a defect's level. The nearest checks against measurements follow. The HSE06 gap, against a film of Hf0.5Zr0.5O2: 6% too high on 1 value (mark 10%). This met our marks."], "members": [{"member": "n = 0 (Hf24Zr8O64)", "r²SCAN+rVV10": 4.68, "r²SCAN": 4.67, "PBEsol": 4.12, "LDA": 4.14, "HSE06": 5.82}, {"member": "n = 1 (Hf23Zr8TiO64)", "r²SCAN+rVV10": 3.37, "r²SCAN": 3.37, "PBEsol": 3.0, "LDA": 3.03, "HSE06": 4.66}, {"member": "n = 2 (Hf23Zr7Ti2O64)", "r²SCAN+rVV10": 3.38, "r²SCAN": 3.37, "PBEsol": 3.0, "LDA": 3.02, "HSE06": 4.66}], "agreement": {"margin": 0.03, "all methods": {"on_each_member's_sign": {"agree": 3, "disagree": 0}, "on_each_pair's_order": {"agree": 2, "disagree": 0, "too_close_to_tell": 1}}, "r²SCAN against r²SCAN+rVV10": {"on_each_member's_sign": {"agree": 3, "disagree": 0}, "on_each_pair's_order": {"agree": 2, "disagree": 0, "too_close_to_tell": 1}, "mean_difference": -0.00667, "mean_absolute_difference_as_percent_of_the_mean_size": 0.2, "mean_absolute_difference_in_changes_between_members_as_percent_of_their_mean_size": 0.8}, "PBEsol against r²SCAN+rVV10": {"on_each_member's_sign": {"agree": 3, "disagree": 0}, "on_each_pair's_order": {"agree": 2, "disagree": 0, "too_close_to_tell": 1}, "mean_difference": -0.437, "mean_absolute_difference_as_percent_of_the_mean_size": 11.5, "mean_absolute_difference_in_changes_between_members_as_percent_of_their_mean_size": 14.5}, "LDA against r²SCAN+rVV10": {"on_each_member's_sign": {"agree": 3, "disagree": 0}, "on_each_pair's_order": {"agree": 2, "disagree": 0, "too_close_to_tell": 1}, "mean_difference": -0.413, "mean_absolute_difference_as_percent_of_the_mean_size": 10.8, "mean_absolute_difference_in_changes_between_members_as_percent_of_their_mean_size": 15.3}, "HSE06 against r²SCAN+rVV10": {"on_each_member's_sign": {"agree": 3, "disagree": 0}, "on_each_pair's_order": {"agree": 2, "disagree": 0, "too_close_to_tell": 1}, "mean_difference": 1.24, "mean_absolute_difference_as_percent_of_the_mean_size": 32.5, "mean_absolute_difference_in_changes_between_members_as_percent_of_their_mean_size": 11.5}}}, {"quantity": "the barrier to uniform reversal by the tetragonal structure, in meV per formula unit", "methods_and_checks": ["DFT, from structures that the learned potential PET-MAD proposed. Each semilocal functional has its own relaxations, and any other method is a single point on those of r²SCAN+rVV10. A barrier is its top over the starting state, so it leaves out the larger climb from any lower structure on the way. Barriers have no measured values. The nearest checks against measurements follow, for r²SCAN+rVV10. The steepest slope of a uniform reversal's energy against its polarisation, on the route where it's least, against the coercive fields along c of (111) HfO2 films with Ce, Y or Zr: 7.7 times as large on 5 values (mark 50%). This missed our marks. Films switch by nuclei and moving walls."], "members": [{"member": "n = 0 (Hf24Zr8O64)", "r²SCAN+rVV10": 73.4, "r²SCAN": 72.5, "PBEsol": 69.1, "LDA": 67.3, "HSE06": 69.7}, {"member": "n = 1 (Hf23Zr8TiO64)", "r²SCAN+rVV10": 65.8, "r²SCAN": 63.4, "PBEsol": 62.6, "LDA": 63.0, "HSE06": 60.4}, {"member": "n = 2 (Hf23Zr7Ti2O64)", "r²SCAN+rVV10": 67.2, "r²SCAN": 63.8, "PBEsol": 64.4, "LDA": 65.7, "HSE06": 59.8}], "agreement": {"margin": 2.0, "all methods": {"on_each_member's_sign": {"agree": 3, "disagree": 0}, "on_each_pair's_order": {"agree": 1, "disagree": 0, "too_close_to_tell": 2}}, "r²SCAN against r²SCAN+rVV10": {"on_each_member's_sign": {"agree": 3, "disagree": 0}, "on_each_pair's_order": {"agree": 2, "disagree": 0, "too_close_to_tell": 1}, "mean_difference": -2.23, "mean_absolute_difference_as_percent_of_the_mean_size": 3.2, "mean_absolute_difference_in_changes_between_members_as_percent_of_their_mean_size": 32.9}, "PBEsol against r²SCAN+rVV10": {"on_each_member's_sign": {"agree": 3, "disagree": 0}, "on_each_pair's_order": {"agree": 2, "disagree": 0, "too_close_to_tell": 1}, "mean_difference": -3.43, "mean_absolute_difference_as_percent_of_the_mean_size": 5.0, "mean_absolute_difference_in_changes_between_members_as_percent_of_their_mean_size": 19.7}, "LDA against r²SCAN+rVV10": {"on_each_member's_sign": {"agree": 3, "disagree": 0}, "on_each_pair's_order": {"agree": 1, "disagree": 0, "too_close_to_tell": 2}, "mean_difference": -3.47, "mean_absolute_difference_as_percent_of_the_mean_size": 5.0, "mean_absolute_difference_in_changes_between_members_as_percent_of_their_mean_size": 60.5}, "HSE06 against r²SCAN+rVV10": {"on_each_member's_sign": {"agree": 3, "disagree": 0}, "on_each_pair's_order": {"agree": 2, "disagree": 0, "too_close_to_tell": 1}, "mean_difference": -5.5, "mean_absolute_difference_as_percent_of_the_mean_size": 8.0, "mean_absolute_difference_in_changes_between_members_as_percent_of_their_mean_size": 48.7}}}, {"quantity": "the barrier to uniform reversal across the cation planes, in meV per formula unit", "methods_and_checks": ["DFT, from structures that the learned potential PET-MAD proposed. Each semilocal functional has its own relaxations, and any other method is a single point on those of r²SCAN+rVV10. A barrier is its top over the starting state, so it leaves out the larger climb from any lower structure on the way. Barriers have no measured values. The nearest checks against measurements follow, for r²SCAN+rVV10. The steepest slope of a uniform reversal's energy against its polarisation, on the route where it's least, against the coercive fields along c of (111) HfO2 films with Ce, Y or Zr: 7.7 times as large on 5 values (mark 50%). This missed our marks. Films switch by nuclei and moving walls."], "members": [{"member": "n = 0 (Hf24Zr8O64)", "r²SCAN+rVV10": 157.8, "r²SCAN": 171.6, "PBEsol": 161.3, "LDA": 157.1, "HSE06": 190.7}, {"member": "n = 1 (Hf23Zr8TiO64)", "r²SCAN+rVV10": 149.9, "r²SCAN": 163.3, "PBEsol": 152.9, "LDA": 149.0, "HSE06": 181.4}, {"member": "n = 2 (Hf23Zr7Ti2O64)", "r²SCAN+rVV10": 144.2, "r²SCAN": 157.4, "PBEsol": 145.9, "LDA": 141.9, "HSE06": 173.8}], "agreement": {"margin": 2.0, "all methods": {"on_each_member's_sign": {"agree": 3, "disagree": 0}, "on_each_pair's_order": {"agree": 3, "disagree": 0}}, "r²SCAN against r²SCAN+rVV10": {"on_each_member's_sign": {"agree": 3, "disagree": 0}, "on_each_pair's_order": {"agree": 3, "disagree": 0}, "mean_difference": 13.5, "mean_absolute_difference_as_percent_of_the_mean_size": 8.9, "mean_absolute_difference_in_changes_between_members_as_percent_of_their_mean_size": 4.4}, "PBEsol against r²SCAN+rVV10": {"on_each_member's_sign": {"agree": 3, "disagree": 0}, "on_each_pair's_order": {"agree": 3, "disagree": 0}, "mean_difference": 2.73, "mean_absolute_difference_as_percent_of_the_mean_size": 1.8, "mean_absolute_difference_in_changes_between_members_as_percent_of_their_mean_size": 13.2}, "LDA against r²SCAN+rVV10": {"on_each_member's_sign": {"agree": 3, "disagree": 0}, "on_each_pair's_order": {"agree": 3, "disagree": 0}, "mean_difference": -1.3, "mean_absolute_difference_as_percent_of_the_mean_size": 0.9, "mean_absolute_difference_in_changes_between_members_as_percent_of_their_mean_size": 11.8}, "HSE06 against r²SCAN+rVV10": {"on_each_member's_sign": {"agree": 3, "disagree": 0}, "on_each_pair's_order": {"agree": 3, "disagree": 0}, "mean_difference": 31.3, "mean_absolute_difference_as_percent_of_the_mean_size": 20.8, "mean_absolute_difference_in_changes_between_members_as_percent_of_their_mean_size": 24.3}}}, {"quantity": "the barrier on the lowest free path found, in meV per formula unit", "methods_and_checks": ["DFT, from structures that the learned potential PET-MAD proposed. Each semilocal functional has its own relaxations, and any other method is a single point on those of r²SCAN+rVV10. A barrier is its top over the starting state, so it leaves out the larger climb from any lower structure on the way. On a free path the rows of atoms needn't reverse in step, so its barrier depends on the cell's size. The main method is r²SCAN+rVV10. The other methods have only the saddle that is highest in the main one. Barriers have no measured values. The nearest checks against measurements follow, for r²SCAN+rVV10. The steepest slope of a uniform reversal's energy against its polarisation, on the route where it's least, against the coercive fields along c of (111) HfO2 films with Ce, Y or Zr: 7.7 times as large on 5 values (mark 50%). This missed our marks. Films switch by nuclei and moving walls."], "members": [{"member": "n = 0 (Hf24Zr8O64)", "r²SCAN+rVV10": 58.7, "r²SCAN": 63.3, "PBEsol": 58.1, "LDA": 57.7}, {"member": "n = 1 (Hf23Zr8TiO64)", "r²SCAN+rVV10": 57.3, "PBEsol": 56.4, "LDA": 55.5}, {"member": "n = 2 (Hf23Zr7Ti2O64)", "r²SCAN+rVV10": 56.3, "PBEsol": 55.5, "LDA": 54.9}]}, {"quantity": "the polarisation that reverses by the tetragonal structure, in μC/cm²", "methods_and_checks": ["DFT, from structures that the learned potential PET-MAD proposed. Each semilocal functional has its own relaxations, and any other method is a single point on those of r²SCAN+rVV10. The nearest checks against measurements follow, for r²SCAN+rVV10. The polarisation by the tetragonal route, against spontaneous ones inferred from Y-doped HfO2 films: 12% off on 3 values (mark 20%). This met our marks. That polarisation, against √3 times the remanent one of (111) HfO2 films with Ce, Y or Zr: 2.1 times as large on 5 values (mark 20%); the changes are 46% off; 2 of 2 go the right way. This missed our marks. A remanent value counts only the part of a film that is polar and switches."], "members": [{"member": "n = 0 (Hf24Zr8O64)", "r²SCAN+rVV10": 53.8, "r²SCAN": 52.1, "PBEsol": 54.4, "LDA": 56.7}, {"member": "n = 1 (Hf23Zr8TiO64)", "r²SCAN+rVV10": 53.7, "r²SCAN": 51.6, "PBEsol": 54.4, "LDA": 57.1}, {"member": "n = 2 (Hf23Zr7Ti2O64)", "r²SCAN+rVV10": 54.0, "r²SCAN": 51.2, "PBEsol": 54.6, "LDA": 57.4}], "agreement": {"margin": 0.3, "all methods": {"on_each_member's_sign": {"agree": 3, "disagree": 0}, "on_each_pair's_order": {"agree": 0, "disagree": 2, "too_close_to_tell": 1}}, "r²SCAN against r²SCAN+rVV10": {"on_each_member's_sign": {"agree": 3, "disagree": 0}, "on_each_pair's_order": {"agree": 0, "disagree": 0, "too_close_to_tell": 3}, "mean_difference": -2.2, "mean_absolute_difference_as_percent_of_the_mean_size": 4.1, "mean_absolute_difference_in_changes_between_members_as_percent_of_their_mean_size": null}, "PBEsol against r²SCAN+rVV10": {"on_each_member's_sign": {"agree": 3, "disagree": 0}, "on_each_pair's_order": {"agree": 0, "disagree": 0, "too_close_to_tell": 3}, "mean_difference": 0.633, "mean_absolute_difference_as_percent_of_the_mean_size": 1.2, "mean_absolute_difference_in_changes_between_members_as_percent_of_their_mean_size": null}, "LDA against r²SCAN+rVV10": {"on_each_member's_sign": {"agree": 3, "disagree": 0}, "on_each_pair's_order": {"agree": 0, "disagree": 0, "too_close_to_tell": 3}, "mean_difference": 3.23, "mean_absolute_difference_as_percent_of_the_mean_size": 6.0, "mean_absolute_difference_in_changes_between_members_as_percent_of_their_mean_size": null}}}, {"quantity": "the polarisation that reverses across the cation planes, in μC/cm²", "methods_and_checks": ["DFT, from structures that the learned potential PET-MAD proposed. Each semilocal functional has its own relaxations, and any other method is a single point on those of r²SCAN+rVV10. The nearest checks against measurements follow, for r²SCAN+rVV10. The polarisation by the tetragonal route, against spontaneous ones inferred from Y-doped HfO2 films: 12% off on 3 values (mark 20%). This met our marks. That polarisation, against √3 times the remanent one of (111) HfO2 films with Ce, Y or Zr: 2.1 times as large on 5 values (mark 20%); the changes are 46% off; 2 of 2 go the right way. This missed our marks. A remanent value counts only the part of a film that is polar and switches."], "members": [{"member": "n = 0 (Hf24Zr8O64)", "r²SCAN+rVV10": 67.8, "r²SCAN": 68.9, "PBEsol": 67.3, "LDA": 67.1}, {"member": "n = 1 (Hf23Zr8TiO64)", "r²SCAN+rVV10": 68.1, "r²SCAN": 69.6, "PBEsol": 67.6, "LDA": 67.1}, {"member": "n = 2 (Hf23Zr7Ti2O64)", "r²SCAN+rVV10": 68.4, "r²SCAN": 70.5, "PBEsol": 68.0, "LDA": 67.3}], "agreement": {"margin": 0.3, "all methods": {"on_each_member's_sign": {"agree": 3, "disagree": 0}, "on_each_pair's_order": {"agree": 0, "disagree": 0, "too_close_to_tell": 3}}, "r²SCAN against r²SCAN+rVV10": {"on_each_member's_sign": {"agree": 3, "disagree": 0}, "on_each_pair's_order": {"agree": 1, "disagree": 0, "too_close_to_tell": 2}, "mean_difference": 1.57, "mean_absolute_difference_as_percent_of_the_mean_size": 2.3, "mean_absolute_difference_in_changes_between_members_as_percent_of_their_mean_size": 166.7}, "PBEsol against r²SCAN+rVV10": {"on_each_member's_sign": {"agree": 3, "disagree": 0}, "on_each_pair's_order": {"agree": 1, "disagree": 0, "too_close_to_tell": 2}, "mean_difference": -0.467, "mean_absolute_difference_as_percent_of_the_mean_size": 0.7, "mean_absolute_difference_in_changes_between_members_as_percent_of_their_mean_size": 16.7}, "LDA against r²SCAN+rVV10": {"on_each_member's_sign": {"agree": 3, "disagree": 0}, "on_each_pair's_order": {"agree": 0, "disagree": 0, "too_close_to_tell": 3}, "mean_difference": -0.933, "mean_absolute_difference_as_percent_of_the_mean_size": 1.4, "mean_absolute_difference_in_changes_between_members_as_percent_of_their_mean_size": 66.7}}}]}